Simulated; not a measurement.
{"formula": "BaZnSnS4", "space_group": "Fdd2", "property": "Mössbauer parameters", "of": {"nucleus": "119Sn"}, "method": {"name": "r²SCAN+rVV10", "program": "dft", "known_error": "In our tests its isomer shifts missed 27 measured ones by 0.12 mm/s on average, and its splittings were typically a quarter off, and too large for tin(II)."}, "notes": ["The parameters are for atoms at rest. Velocities are for the γ ray of 23.87 keV. The splitting has the sign of eQVzz, for the excited level's tabulated quadrupole moment Q of −132 mb (Stone, IAEA, INDC(NDS)-0833, 2021). A site's number counts its element's sites in the structure's order.", "The isomer shift is against CaSnO₃ or SnO₂, from the density at the nucleus by a straight line that is fitted to the measured shifts of 27 sites. How well it ranks similar crystals hasn't been tested.", "Spin–orbit coupling is left out, which can move the gradients at and beside Sn. In our tests it moved some heavy elements' by next to nothing, and Bi's in Bi₂Se₃ by over half.", "The remaining notes are on the crystal's structure and ground state.", "The gap in r²SCAN+rVV10 is typically 20 to 30% too narrow, by our tests."], "structure": {"cell": {"a": 21.391, "b": 21.868, "c": 12.689}, "sites": [["Ba", "8a", 0, 0, 0.0034], ["Ba", "8a", 0, 0, 0.5], ["Ba", "16b", 0.001, 0.2482, 0.0019], ["Zn", "16b", 0.0723, 0.1253, 0.2143], ["Zn", "16b", 0.1115, 0.1246, 0.7501], ["Sn", "16b", 0.0701, 0.375, 0.2917], ["Sn", "16b", 0.1132, 0.3757, 0.752], ["S", "16b", 0.0277, 0.3759, 0.6327], ["S", "16b", 0.0327, 0.124, 0.8718], ["S", "16b", 0.0457, 0.1261, 0.3886], ["S", "16b", 0.0482, 0.3742, 0.1083], ["S", "16b", 0.1248, 0.4573, 0.3776], ["S", "16b", 0.1263, 0.4569, 0.8791], ["S", "16b", 0.125, 0.0431, 0.1294], ["S", "16b", 0.1245, 0.0432, 0.6266]], "relaxed_in": "r²SCAN+rVV10", "starting_structure": "a measured one from the Crystallography Open Database"}, "values": {"sites": {"Sn1": {"isomer_shift_mm_per_s": 1.32, "quadrupole_splitting_mm_per_s": 0.53, "Vzz_1e21_V_per_m2": -6.35, "asymmetry": 0.06, "Vzz_axis": "at 17° to its shortest bond (to S)"}, "Sn2": {"isomer_shift_mm_per_s": 1.32, "quadrupole_splitting_mm_per_s": 0.47, "Vzz_1e21_V_per_m2": -5.72, "asymmetry": 0.08, "Vzz_axis": "at 22° to its shortest bond (to S)"}}, "mean_isomer_shift_mm_per_s": 1.32}, "ground_state": {"method": "r²SCAN+rVV10", "program": "dft", "energy_above_hull_meV_per_atom": 10, "magnetic_order": "none"}, "notes_on_the_results": {"notes": ["By Löwdin's projections, Sn1's valence shell holds 1.16 s and 1.98 p electrons, of which the p orbital along the axis of Vzz holds 0.68 electrons, and the two across it 0.65 each on average; Sn2's valence shell holds 1.15 s and 1.98 p electrons, of which the p orbital along the axis of Vzz holds 0.67 electrons, and the two across it 0.65 each on average. These counts move charge from anions to cations, so they compare only between sites with like neighbours, and to about 0.03 electron. In our tests an imbalance of under 0.2 electron followed the gradient poorly. In a few test crystals an s electron was worth about +3.6 mm/s of shift, and a p electron −0.4."]}, "run_times": {"this_property": ["r²SCAN+rVV10 single point with electric field gradients (56 atoms, 3×3×3 k-mesh): 73 s on 16 vCPUs (AMD EPYC).", "r²SCAN+rVV10 single point (56 atoms, 3×3×3 k-mesh): 1.8 min on 16 vCPUs (AMD EPYC).", "Together these used 48 vCPU-minutes."]}}